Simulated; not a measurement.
{"formula": "Mn3OF5", "space_group": "Cmmm", "property": "magnetic ground state among collinear orders", "method": {"name": "r²SCAN+U (U = 1.7 eV on Mn)", "program": "dft", "known_error": "On oxides and halides with a U in our tests, it told rightly whether a magnet has a net moment or is an antiferromagnet in 158 of 184, missed measured ordered moments by 0.3 μB on average, and gave an order to 10 of 11 that really have none. Its competing phases and elements may have used any of our builds. Put on one zero, their energies agreed within 0.13 meV per atom in nine of ten, but about one magnetic run in fifty ended in another state."}, "notes": ["The moments are spins alone, and a site's is that within a sphere whose radius is about 0.4 of its atom's shortest bond.", "A label such as Mn1 counts that element's sites, in the structure's order."], "caution": "Some of these results are doubtful; see the notes after them.", "structure": {"cell": {"a": 6.956, "b": 20.039, "c": 3.196}, "sites": [["Mn", "2a", 0, 0, 0], ["Mn", "2c", 0.5, 0, 0.5], ["Mn", "4i", 0, 0.3263, 0], ["Mn", "4j", 0, 0.1513, 0.5], ["O", "4i", 0, 0.0933, 0], ["F", "4h", 0.1909, 0, 0.5], ["F", "4i", 0, 0.2205, 0], ["F", "4i", 0, 0.4326, 0], ["F", "8q", 0.1971, 0.3299, 0.5]], "relaxed_in": "r²SCAN+U (U = 1.7 eV on Mn)", "starting_structure": "a calculated one from the Alexandria database"}, "values": {"magnetic_order": "antiferromagnetic", "kind_of_order_is_decided_in_this_method": false, "net_moment_μB_per_formula_unit": 0.0, "site_moments_μB": {"Mn1": [3.46, -3.46], "Mn2": [4.24, -4.24], "Mn3": [4.25, -4.25], "Mn4": [3.83, -3.83], "O": [0.1, -0.1], "F1": [0.06, -0.06], "F2": [0.04, -0.04], "F3": [0.03, -0.03]}, "list_of_orders": [{"order": "the ground state's order (spins opposed in none of the Mn1–Mn1 pairs at 3.20 Å, none of the Mn1–Mn2 pairs at 3.83 Å, all of the Mn2–Mn3 pairs at 3.83 Å and 2/3 of the Mn3–Mn4 pairs at 3.86 Å)", "energy_meV_per_magnetic_atom": -9.3}, {"order": "spins opposed in none of the Mn1–Mn1 pairs at 3.20 Å, none of the Mn1–Mn2 pairs at 3.83 Å, all of the Mn2–Mn3 pairs at 3.83 Å and all of the Mn3–Mn4 pairs at 3.86 Å", "energy_meV_per_magnetic_atom": -7.7}, {"order": "spins opposed in none of the Mn1–Mn1 pairs at 3.20 Å, all of the Mn1–Mn2 pairs at 3.83 Å, none of the Mn2–Mn3 pairs at 3.83 Å and 2/3 of the Mn3–Mn4 pairs at 3.86 Å", "energy_meV_per_magnetic_atom": -6.3}, {"order": "parallel spins", "energy_meV_per_magnetic_atom": 0}, {"order": "spins opposed in all of the Mn1–Mn1 pairs at 3.20 Å, half of the Mn1–Mn2 pairs at 3.83 Å, half of the Mn2–Mn3 pairs at 3.83 Å and half of the Mn3–Mn4 pairs at 3.86 Å", "energy_meV_per_magnetic_atom": 62}]}, "ground_state": {"method": "r²SCAN+U", "program": "dft", "energy_above_hull_meV_per_atom": 27}, "notes_on_the_results": {"notes": ["By their coarse meshes of k-points, the list's energies can be several meV off.", "Another structure of this formula, one from the Materials Project in space group C2/m, lies 5 meV per atom below the crystal.", "The magnetic order is undecided, since the lowest states are too close to rank with confidence. One of them has a net moment of 4.0 μB per formula unit, and the values are for another. Spins are parallel out to 3.43 Å, and opposed in all of the Mn2–Mn3 pairs at 3.83 Å and in 2/3 of the Mn3–Mn4 pairs at 3.85 Å.", "This is the lowest state found from 41 collinear starts. The list's distances and energies, per Mn, are from rougher runs with fewer k-points, on the structure relaxed from parallel spins. With the two compared states relaxed and with the full k-points, this state lies 9.6 meV per Mn below parallel spins. The list leaves out further states, from −4.5 up.", "The electrons with a U may settle in several states, and this is the lowest that a search found in this cell.", "The crystal comes out as a metal with its U, which suits insulators: a U favours moments, and an order of charges or orbitals that would open a gap can be missed."]}}